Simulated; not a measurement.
{"formula": "Ba2CaPt7B2", "space_group": "R-3m", "property": "orbital make-up of the electronic states", "method": {"name": "r²SCAN, with Löwdin's projections of the states", "program": "our DFT code", "known_error": "In our tests on 61 crystals, our DFT code and VASP agreed within 0.05 eV on a centre and 1 point on a share nine times in ten, but another choice of orbitals often changes a share by 10 to 60% of itself, and typically moves a centre by 0.1 eV, or by 0.3 for an early metal's d and 0.7 for a metal's p."}, "notes": ["Our DFT code projects the states on free atoms' orbitals, made orthogonal by Löwdin's method, and our own script averages over energy, so counts and shares are approximate.", "A shell's centre is the mean energy of the middle 80% of its filled states, over all its element's atoms, and its marks are the means around their 10% and 90% points. Its count includes its share of the bonds, so a formally empty shell has one too.", "Energies are from the Fermi level, and states are counted down to −12 eV, or −17 for Ba 5p and B 2p. A shell may have gaps between its marks, so its centre is a mean and needn't be a level. Weight in a distant band can pull a mark far out, and the centre too.", "Densities of states are of both spins, and are converged to about 5%, except beside narrow peaks and in dips. Those at the Fermi level are averaged over about 0.1 eV, so beside a steep edge they take in its tail.", "The rest of the states lies in shells that aren't named, such as most elements' outer s, or in no orbital, as between the atoms. Most metals' empty p shells aren't projected on, so their neighbours' counts and shares take in part of that weight.", "The empty d shells of Ba and Ca are projected on for the shares, and not for the counts.", "The d shells of Ba and Ca are wide enough to take in part of the neighbours' states, so their weight at the Fermi level can be too high.", "These states are calculated without spin–orbit coupling, which would split Ba 5p and Pt 5d."], "structure": {"cell": {"a": 5.596, "c": 23.697}, "sites": [["Ba", "6c", 0, 0, 0.1424], ["Ca", "3a", 0, 0, 0], ["Pt", "3b", 0, 0, 0.5], ["Pt", "18h", 0.1647, 0.8353, 0.3953], ["B", "6c", 0, 0, 0.3306]], "relaxed_in": "r²SCAN", "starting_structure": "a calculated one from the Open Quantum Materials Database"}, "values": {"filled_shells": {"Ba 5p": {"electrons_per_atom": 6.0, "centre_eV": -13.51, "lower_mark_eV": -14.2, "upper_mark_eV": -12.1}, "Pt 5d": {"electrons_per_atom": 9.1, "centre_eV": -3.54, "lower_mark_eV": -6.0, "upper_mark_eV": -1.7}, "B 2p": {"electrons_per_atom": 2.6, "centre_eV": -5.38, "lower_mark_eV": -7.5, "upper_mark_eV": -1.1}}, "states_at_the_fermi_level_per_eV_per_atom": 0.17, "mean_states_per_eV_per_atom_in_ranges_from_the_fermi_level": {"−1.5 to 0 eV": 0.39, "−0.3 to 0 eV": 0.19, "0 to 0.3 eV": 0.18, "0 to 1.5 eV": 0.34}, "shares_at_the_fermi_level_percent": {"Pt 5d": 42, "Ba 5d": 17, "B 2p": 15, "Ca 3d": 3, "the rest": 23}, "states_at_the_fermi_level_per_eV_per_atom_of_its_element": {"Ba 5d": 0.17, "Ca 3d": 0.055, "Pt 5d": 0.12, "B 2p": 0.16}}, "ground_state": {"method": "r²SCAN", "program": "our DFT code", "energy_above_hull_meV_per_atom": 0, "magnetic_order": "none"}, "notes_on_the_results": {"notes": ["Within 1.5 eV of the Fermi level the density of states, per eV and atom and averaged over about 0.1 eV, is highest (0.53) at −1.35 eV. Within 1.5 eV of the Fermi level it is lowest (0.16) at −0.10 eV."]}, "run_times": {"this_property": ["Our DFT code, r²SCAN single point with density of states, 2 runs (12 atoms, 8×8×8 k-mesh, 14×14×14 k-mesh for the density of states): 32 to 49 s each on 16 vCPUs.", "Of these, the runs added for the analysis of the shells (methods run: r²SCAN) used 13 vCPU-minutes.", "Of these, the runs added for the analysis of the Fermi level (methods run: r²SCAN) used 8.5 vCPU-minutes.", "A calculation may also rest on runs that weren't added for it."]}}